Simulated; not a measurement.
{"formula": "SiC", "space_group": "P3m1", "property": "point defect", "of": {"defect": "C vacancy", "site": ["C", "1c", "2/3", "1/3", 0.9503]}, "method": {"name": "HSE06 supercell at one k-point, with the atoms held where r²SCAN left them after a search in PBEsol, and corrected for its size", "program": "VASP 6.6.1, with our DFT code for the band gap and the permittivities, and pydefect 0.10.1 for the correction", "known_error": "Seven anion vacancies' levels were 0.5 eV from measured ones on average."}, "notes": ["The remaining notes are on the crystal's structure and ground state.", "The gap in r²SCAN is typically 20 to 30% too narrow, by our tests."], "caution": "Some of these results are doubtful; see the notes after them.", "values": {"host_band_gap_eV": 2.63, "stable_charges": [2, 1, 0], "transition_levels": [{"charges": "+2/+1", "above_valence_band_eV": 1.59, "below_conduction_band_eV": 1.04}, {"charges": "+1/0", "above_valence_band_eV": 1.7, "below_conduction_band_eV": 0.93}]}, "structure": {"cell": {"a": 3.078, "c": 12.593}, "sites": [["Si", "1a", 0, 0, 0], ["Si", "1a", 0, 0, 0.4005], ["Si", "1b", "1/3", "2/3", 0.2001], ["Si", "1b", "1/3", "2/3", 0.6005], ["Si", "1c", "2/3", "1/3", 0.8003], ["C", "1a", 0, 0, 0.15], ["C", "1a", 0, 0, 0.5509], ["C", "1b", "1/3", "2/3", 0.3505], ["C", "1b", "1/3", "2/3", 0.7505], ["C", "1c", "2/3", "1/3", 0.9503]], "relaxed_in": "r²SCAN", "starting_structure": "a calculated one from the Materials Project"}, "ground_state": {"method": "r²SCAN", "program": "our DFT code", "energy_above_hull_meV_per_atom": 0, "magnetic_order": "none"}, "notes_on_the_results": {"notes": ["Charges from +4 to −2 were calculated, in a supercell of 120 atoms whose images lie 10.7 Å apart. There, at one mean-value k-point, away from Γ, VASP relaxed 20 defect structures with PBEsol, and then, with r²SCAN, the best at each charge that the defect held. A relaxation stops, often at its first step in the second functional, once it is predicted to gain under 4 meV more in the first or 8 meV in the second, and that gain is counted. One that runs out of steps may have up to 50 meV left. The size correction (after Kumagai and Oba) uses a static permittivity of 9.8 to 10.2 by axis. Of three sites it is on the one that is lowest at a charge of +4, by 0.23 and 0.26 eV in PBEsol. Its other charges were started only there, and on another site its levels may differ. Of the five sites that C has, only three were calculated.", "VASP then ran HSE06 on five of the defect's structures and on the perfect cell, with the atoms held. Those are the states that were stable in r²SCAN or might become so, and the hybrid hasn't tested any other charge. The valence-band top is the perfect cell's highest level, moved by r²SCAN's step from its k-point to the true top, and the gap of 2.6 eV is HSE06's by our DFT code.", "As the Fermi level rises through the gap, the defect's charge goes from +2 to +1, then 0. (+2/+1) lies 1.59 eV above the valence-band top and 1.04 eV below the conduction-band bottom. (+1/0) lies 1.70 eV above the valence-band top and 0.93 eV below the conduction-band bottom. No negative state was found to be stable in the gap (though the crossing (0/−1) lies only 0.20 eV inside the conduction band).", "Counting from the valence-band top, the study from r²SCAN's energies, in the same gap, has (+2/+1) at 1.62 eV; (+1/0) at 1.88 eV.", "At a charge of +2, its 4 nearest Si (at first 1.89 Å away) move about 0.1 Å outwards. At a charge of +1, with one unpaired electron and 54% of the atoms' spin on four Si, its 4 nearest Si (at first 1.89 Å away) move about 0.05 Å outwards. At a charge of 0, its 4 nearest Si (at first 1.89 Å away) move about 0.05 Å inwards.", "The charge +1 is stable by only 0.05 eV, which is within this method's error, so it may not be stable at all. HSE06 often makes so wide a gap too narrow, by a few tenths of an eV or, in the widest, by over 2 eV, so levels may lie further from one edge or both than is given, and one just inside the true gap may be missed.", "Another form of this crystal is 1 meV per atom lower, so this one may be unstable to a distortion that this supercell can't hold.", "The remaining notes are on the crystal's structure and ground state.", "Another structure of this formula is level with the crystal within the error of its estimate. The estimate rests on a stored DFT result in VASP's r²SCAN, shifted by a fit to the scale of our DFT code's r²SCAN. Only the shift depends on a structure that a learned potential relaxed."]}, "run_times": {"this_property": ["Our DFT code, r²SCAN single point (10 atoms, 144 k-points): 7 s on 4 vCPUs (AMD EPYC).", "Our DFT code, HSE06 single point with band energies (10 atoms, 144 k-points, bands at 1 k-point): 27 s on 16 vCPUs (AMD EPYC).", "Our DFT code, r²SCAN single point with band energies (10 atoms, 225 k-points, bands at 4 k-points): 5 s on 4 vCPUs (AMD EPYC).", "Our DFT code, r²SCAN DFPT Γ-point phonons, permittivity and Born charges with their ground state (10 atoms, 144 k-points, further k-points of its own for the field's response): 15 s on 16 vCPUs (AMD EPYC).", "pydefect, finite-size charge corrections, 25 runs: 2 to 3 s each on 4 vCPUs, summing to 58 s.", "Its runs, timed or not, include those on the perfect crystal, and the semilocal search for the defect's structures."]}}